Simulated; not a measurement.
{"formula": "AgAl5Te8", "space_group": "P-42m", "property": "band gap under pressure", "method": {"name": "r²SCAN+rVV10, from cells of slightly less and more volume with the shape and atoms relaxed, at 0 K", "program": "dft", "known_error": "In our tests of r²SCAN on nine mostly stiff crystals without moments, the gap's dE/d ln V was on average 1.0 eV from the measured one and its dE/dP 7 meV per GPa, though a soft crystal's error per GPa can be many times that."}, "notes": ["The slopes leave out spin–orbit coupling, which can change them.", "The remaining notes are on the crystal's structure and ground state.", "r²SCAN+rVV10 puts Cu's and Ag's filled d levels too high, so such a compound's gap is typically 0.6 to 1.1 eV too narrow, and can close."], "caution": "Some of these results are doubtful; see the notes after them.", "structure": {"cell": {"a": 5.94, "c": 12.338}, "sites": [["Ag", "1a", 0, 0, 0], ["Al", "1b", 0.5, 0.5, 0.5], ["Al", "4m", 0, 0.5, 0.2516], ["Te", "4n", 0.2329, 0.2329, 0.3871], ["Te", "4n", 0.2696, 0.2696, 0.8716]], "relaxed_in": "r²SCAN+rVV10", "starting_structure": "a calculated one, made by putting other elements into a structure from the Materials Project or the Crystallography Open Database and relaxing it with the learned potential PET-OMat"}, "values": {"gap_slope_with_pressure_meV_per_GPa": null, "gap_slope_with_log_volume_eV": null, "least_direct_gap_slope_with_log_volume_eV": -1.62, "hydrostatic_bulk_modulus_GPa": 34.5}, "ground_state": {"method": "r²SCAN+rVV10", "program": "dft", "energy_above_hull_meV_per_atom": 8, "band_gap_eV": 1.27, "band_gap_with_spin_orbit_eV": 1.26, "magnetic_order": "none"}, "notes_on_the_results": {"notes": ["With 2% less and more volume (steps of 0.02 in ln V), and the shape and atoms relaxed, the pressure changes by +0.73 and −0.65 GPa, which is a bulk modulus of 34.5 GPa. Each 1% of volume changes a by 0.26% and c by 0.48%.", "The r²SCAN+rVV10 gap changes by −36 meV when squeezed and by −7 meV when stretched. Those make no single slope. The squeezed side alone gives a dE/d ln V of 1.82 eV and the stretched side −0.37, and neither counts as a result.", "The least direct gap changes by +33 meV when squeezed and by −32 meV when stretched, so its dE/d ln V is −1.62 eV and its dE/dP is 47.1 meV per GPa.", "The remaining notes are on the crystal's structure and ground state.", "Another structure of this formula, one built by analogy with a form of AgIn₅Te₈, in space group C2, lies 6 meV per atom below the crystal."]}, "run_times": {"this_property": ["r²SCAN+rVV10 relaxation in a fixed cell, 5 runs (14 atoms, 100 k-points): from 11 s (1 step) to 28 s (5 steps) on 16 vCPUs (AMD EPYC), summing to 1.8 min.", "r²SCAN+rVV10 single point with band energies, 3 runs (14 atoms, 32 k-points, bands at 47 k-points): 14 to 15 s each on 16 vCPUs (AMD EPYC), summing to 43 s.", "Together these used 40 vCPU-minutes."]}}